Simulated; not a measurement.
{"formula": "MnNiP", "space_group": "P-62m", "property": "Bader charges", "method": {"name": "r²SCAN, with Bader's analysis of the density", "program": "our DFT code", "known_error": "In our tests on over 100 crystals, our DFT code's and VASP's mean charges of an element differed by 0.01 e in the median, and by about 0.3 e at most, in perchlorates, where our DFT code's match a calculation with all the electrons."}, "notes": ["Sites are numbered by element in the order of the structure's list, and are given only where an element's atoms differ by 0.05 e or more.", "A Bader charge is not an oxidation state: in a salt it's usually smaller, and in an alloy it also counts how the atoms share the space.", "Our own script averages the atoms' charges, and gives any maximum of the density on a bond between two like atoms of a non-metal or metalloid to those atoms.", "Electrons between the atoms, as in an electride, count as an atom's unless the density has a maximum there.", "The remaining notes are on the crystal's structure and ground state.", "A non-collinear magnetic order, of which none was calculated, may be lower.", "r²SCAN can give a metal moments that are too large, or that the real one lacks, and can choose the wrong order.", "r²SCAN's large moments on Mn made several metals' volumes over 5% too large in our tests."], "structure": {"cell": {"a": 5.911, "c": 3.504}, "sites": [["Mn", "3f", 0.4011, 0, 0], ["Ni", "3g", 0.7453, 0, 0.5], ["P", "1a", 0, 0, 0], ["P", "2d", "1/3", "2/3", 0.5]], "relaxed_in": "r²SCAN", "starting_structure": "a calculated one from the Materials Project"}, "values": {"mean_charges_e": {"Mn": 0.91, "Ni": -0.01, "P": -0.9}, "charges_of_unlike_sites_e": {"P1": -0.77, "P2": -0.96}, "mean_basin_volumes_Å3": {"Mn": 9.9, "Ni": 10.6, "P": 14.9}}, "ground_state": {"method": "r²SCAN", "program": "our DFT code", "energy_above_hull_meV_per_atom": 0, "magnetic_order": "antiferromagnetic"}, "run_times": {"this_property": ["Our DFT code, r²SCAN single point with Bader charges (18 atoms, 700 k-points, spin-polarised): 56 s on 16 vCPUs (Intel Xeon)."]}}